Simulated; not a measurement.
{"formula": "Ag2AuIn", "space_group": "I4/mmm", "property": "plasma frequency and Fermi velocity", "method": {"name": "r²SCAN", "program": "The DFT code and BoltzTraP2 26.3.1", "known_error": "In our tests on 28 metals, its plasma frequencies missed the measured ones by 13% in the median and were mostly too high, most of all in the magnets Fe and FeSn, at 1.7 and 2.6 times the measured."}, "notes": ["BoltzTraP2 interpolated the bands from 3263 irreducible k-points. The sums over the Fermi surface are at 300 K, without spin–orbit coupling. The plasma frequency is Drude's, unscreened. All electrons are taken to have one mean free path λ, which isn't calculated. Correlations that make electrons heavier are left out."], "values": {"plasma_frequency_eV": 8.23, "rms_fermi_velocity_1e5_m_per_s": 13.4, "resistivity_times_mean_free_path_1e-16_ohm_m2": 10.0, "lowest_plasma_frequency_eV": 7.41, "highest_plasma_frequency_eV": 8.61, "resistivity_times_mean_free_path_along_best_axis_1e-16_ohm_m2": 9.26, "resistivity_times_mean_free_path_along_worst_axis_1e-16_ohm_m2": 12.0}, "structure": {"cell": {"a": 4.088, "c": 8.792}, "sites": [["Ag", "4d", 0, 0.5, 0.25], ["Au", "2a", 0, 0, 0], ["In", "2b", 0, 0, 0.5]], "relaxed_in": "r²SCAN", "starting_structure": "a calculated one from the Alexandria database"}, "ground_state": {"method": "r²SCAN", "program": "dft", "energy_above_hull_meV_per_atom": 27, "magnetic_order": "none"}, "notes_on_the_results": {"notes": ["The plasma frequency is 8.61 eV in the ab plane and 7.41 along c, with a root mean square of 8.23. On their own k-mesh, these sums have 0.26 states per eV and atom at the Fermi level.", "The resistivity times λ is 9.26 × 10⁻¹⁶ Ω m² in the ab plane and 12.0 along c, with a harmonic mean of 10.0.", "The remaining notes are on the crystal's structure and ground state.", "The crystal's relaxation began in space group Immm with 4 atoms in the primitive cell, and ended within 0.03 Å of the higher symmetry of space group I4/mmm."]}, "run_times": {"this_property": ["r²SCAN single point with band energies, 5 runs (4 atoms, 600 k-points): from 10 s (bands at 166 k-points) to 19 s (bands at 320 k-points) on 4 vCPUs (AMD EPYC), summing to 78 s.", "r²SCAN single point with band energies, 3 runs (4 atoms, 600 k-points): from 9 s (bands at 1,129 k-points) to 13 s (bands at 1,632 k-points) on 16 vCPUs (AMD EPYC), summing to 34 s.", "BoltzTraP2, band interpolation and Boltzmann transport, 3 runs (4 atoms, 4 bands): from 8 s (166 irreducible k-points) to 13 s (1,129 irreducible k-points) on 4 vCPUs, summing to 32 s.", "BoltzTraP2, band interpolation and Boltzmann transport (4 atoms, 4 bands, 3,263 irreducible k-points): 43 s on 32 vCPUs (AMD EPYC).", "Together these used 39 vCPU-minutes."]}}